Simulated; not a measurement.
{"formula": "C4H6S4", "space_group": "P2_1/c", "property": "band gap under pressure", "method": {"name": "r²SCAN+rVV10, from cells of slightly less and more volume with the shape and atoms relaxed, at 0 K", "program": "dft", "known_error": "In our tests of r²SCAN on nine mostly stiff crystals without moments, the gap's dE/d ln V was on average 1.0 eV from the measured one and its dE/dP 7 meV per GPa, though a soft crystal's error per GPa can be many times that."}, "notes": ["Its molecules, chains or layers are only weakly bound to one another, so the modulus, and any slope per GPa, is rough."], "caution": "Some of these results are doubtful; see the notes after them.", "values": {"gap_slope_with_pressure_meV_per_GPa": -112, "gap_slope_with_log_volume_eV": 1.41, "least_direct_gap_slope_with_log_volume_eV": 0.97, "hydrostatic_bulk_modulus_GPa": 12.6}, "structure": {"cell": {"a": 3.839, "b": 11.482, "c": 8.026, "beta": 98.48}, "sites": [["C", "4e", 0.0463, 0.1251, 0.1472], ["C", "4e", 0.419, 0.0061, 0.4096], ["H", "4e", 0.0979, 0.7058, 0.386], ["H", "4e", 0.1273, 0.5498, 0.3741], ["H", "4e", 0.2611, 0.1167, 0.073], ["S", "4e", 0.212, 0.1383, 0.3668], ["S", "4e", 0.4402, 0.5988, 0.7712]], "relaxed_in": "r²SCAN+rVV10", "starting_structure": "a measured one from the Crystallography Open Database"}, "ground_state": {"method": "r²SCAN+rVV10", "program": "dft", "energy_above_hull_meV_per_atom": 152, "band_gap_eV": 1.06, "magnetic_order": "none"}, "notes_on_the_results": {"notes": ["With 2% less and more volume (steps of 0.02 in ln V), and the shape and atoms relaxed, the pressure changes by +0.27 and −0.23 GPa, which is a bulk modulus of 12.6 GPa. Each 1% of volume changes a by 0.47%, b by 0.26% and c by 0.29%, and the angles too.", "The r²SCAN+rVV10 gap changes by −30 meV when squeezed and by +26 meV when stretched, so dE/d ln V is 1.41 eV and dE/dP is −112.1 meV per GPa.", "The least direct gap changes by −21 meV when squeezed and by +18 meV when stretched, so its dE/d ln V is 0.97 eV and its dE/dP is −76.7 meV per GPa.", "A slope of under 1 eV in the volume is within the method's error, so even its sign is unsure.", "The remaining notes are on the crystal's structure and ground state.", "Its volume ends 7% smaller than in the measured structure from which it began. The calculation leaves out thermal and zero-point expansion.", "In our tests on crystals of molecules, so narrow a gap in r²SCAN+rVV10 was typically 25 to 40% narrower than HSE06's, which may itself be too narrow."]}, "run_times": {"this_property": ["r²SCAN+rVV10 relaxation in a fixed cell, 9 runs (28 atoms, 120 k-points): from 13 s (1 step) to 55 s (9 steps) on 16 vCPUs (Intel Xeon), summing to 4.0 min.", "r²SCAN+rVV10 single point with band energies, 3 runs (28 atoms): from 9 s (36 k-points, bands at 37 k-points) to 10 s (24 k-points, bands at 35 k-points) on 16 vCPUs (Intel Xeon), summing to 28 s.", "Together these used 72 vCPU-minutes."]}}